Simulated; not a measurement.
{"series": "Pb on In in In₂O₃", "what_changes": "the dopant's concentration, and with it the shape of its ordered array", "about": "These values are gathered from the members' own records, and the series may have further members that aren't given here. A pair of members is compared in the methods that have both. The methods disagree on it if two put it in opposite orders, each by more than any stated margin, and it's otherwise too close to tell if one is within that margin. Signs are counted likewise. A percentage is null where the mean size is within the margin. Agreement between methods doesn't show that they're right.", "quantities": [{"quantity": "the gap between the cell's own filled and empty bands, at the undoped lattice, in eV", "methods_and_checks": ["Plane-wave PAW calculations in VASP 6.6.1 (our patched build) of ordered supercells with the undoped lattice, on r²SCAN's structures (with rVV10 in a layered host), with no spin–orbit coupling. Our own script unfolds their bands onto the host's. It's over the k-points that were run, and counts the dopant's own bands. It's negative where they overlap, and isn't given where the carriers are clearly free or a band is partly filled. "], "members": [{"member": "1.56% of the In sites (4.8×10²⁰ cm⁻³)", "note": "It takes the site In 24d, beside 6 O. Another site or form lies close, and the other methods might prefer it. In TASK its carriers are neither clearly free nor clearly bound. In r²SCAN and LAK its effect on the Fermi level is uncertain. In TASK a band edge isn't well defined. In r²SCAN and LAK it mixes so much with the band that its mass is rough."}, {"member": "3.12% of the In sites (9.5×10²⁰ cm⁻³)", "note": "It takes the site In 24d, beside 6 O. Another site or form lies close, and the other methods might prefer it. In HSE06 and TASK it has a moment. In HSE06, r²SCAN, TASK and LAK its carriers are neither clearly free nor clearly bound. In HSE06, TASK and LAK a band edge isn't well defined.", "HSE06": -0.395, "TASK": -0.335}, {"member": "6.25% of the In sites (1.9×10²¹ cm⁻³)", "note": "It takes the site In 24d, beside 6 O. Another site or form lies close, and the other methods might prefer it. In HSE06, TASK and LAK it has a moment. In HSE06, r²SCAN, TASK and LAK its carriers are neither clearly free nor clearly bound. In HSE06, r²SCAN, TASK and LAK a band edge isn't well defined.", "HSE06": -0.497}]}, {"quantity": "the change in the gap between the host's band edges, at the undoped lattice, in eV", "methods_and_checks": ["Plane-wave PAW calculations in VASP 6.6.1 (our patched build) of ordered supercells with the undoped lattice, on r²SCAN's structures (with rVV10 in a layered host), with no spin–orbit coupling. Our own script unfolds their bands onto the host's. None of these functionals has the carriers' dynamical screening, which narrows a real doped crystal's gap, and only the hybrid has part of their exchange. The gap's narrowing by carriers missed our check: for Si in β-Ga₂O₃ and Zn in GaAs, HSE06 gave only about 12% of that inferred from measurements, and the meta-GGAs about 5%. For 11 isovalent dopants in tetrahedral hosts and In₂O₃, HSE06's change of gap, with the lattice free, always had the measured sign, and a median error of 0.02 eV, or 18% (15 to 34% in the meta-GGAs). It missed our check on the differences between one host's dopants. The array's shape matters. For 147 dopants in two shapes of cell, scaled to one concentration, r²SCAN's change of gap differed by a median of 0.012 eV (28% of it), and for one in ten by over 0.04 eV, or more than its own size. The edges are the host's own, at 0.19 of the way from Γ to H and at Γ, and each is the mean of any states that the dopant splits, at one k-point of the cell. Its own states, a split-off one or another valley may lie further into the gap."], "members": [{"member": "1.56% of the In sites (4.8×10²⁰ cm⁻³)", "note": "It takes the site In 24d, beside 6 O. Another site or form lies close, and the other methods might prefer it. In TASK its carriers are neither clearly free nor clearly bound. In r²SCAN and LAK its effect on the Fermi level is uncertain. In TASK a band edge isn't well defined. In r²SCAN and LAK it mixes so much with the band that its mass is rough.", "r²SCAN": -0.127, "LAK": -0.137}, {"member": "3.12% of the In sites (9.5×10²⁰ cm⁻³)", "note": "It takes the site In 24d, beside 6 O. Another site or form lies close, and the other methods might prefer it. In HSE06 and TASK it has a moment. In HSE06, r²SCAN, TASK and LAK its carriers are neither clearly free nor clearly bound. In HSE06, TASK and LAK a band edge isn't well defined.", "r²SCAN": -0.245}, {"member": "6.25% of the In sites (1.9×10²¹ cm⁻³)", "note": "It takes the site In 24d, beside 6 O. Another site or form lies close, and the other methods might prefer it. In HSE06, TASK and LAK it has a moment. In HSE06, r²SCAN, TASK and LAK its carriers are neither clearly free nor clearly bound. In HSE06, r²SCAN, TASK and LAK a band edge isn't well defined."}]}, {"quantity": "the change in the gap once the lattice is free, in eV", "methods_and_checks": ["Plane-wave PAW calculations in VASP 6.6.1 (our patched build) of ordered supercells with the undoped lattice, on r²SCAN's structures (with rVV10 in a layered host), with no spin–orbit coupling. Our own script unfolds their bands onto the host's. None of these functionals has the carriers' dynamical screening, which narrows a real doped crystal's gap, and only the hybrid has part of their exchange. The gap's narrowing by carriers missed our check: for Si in β-Ga₂O₃ and Zn in GaAs, HSE06 gave only about 12% of that inferred from measurements, and the meta-GGAs about 5%. For 11 isovalent dopants in tetrahedral hosts and In₂O₃, HSE06's change of gap, with the lattice free, always had the measured sign, and a median error of 0.02 eV, or 18% (15 to 34% in the meta-GGAs). It missed our check on the differences between one host's dopants. The array's shape matters. For 147 dopants in two shapes of cell, scaled to one concentration, r²SCAN's change of gap differed by a median of 0.012 eV (28% of it), and for one in ten by over 0.04 eV, or more than its own size. The edges are the host's own, at 0.19 of the way from Γ to H and at Γ, and each is the mean of any states that the dopant splits, at one k-point of the cell. Its own states, a split-off one or another valley may lie further into the gap. To that is added the undoped host's change of gap, in r²SCAN, under the strain that would free the doped cell."], "members": [{"member": "1.56% of the In sites (4.8×10²⁰ cm⁻³)", "note": "It takes the site In 24d, beside 6 O. Another site or form lies close, and the other methods might prefer it. In TASK its carriers are neither clearly free nor clearly bound. In r²SCAN and LAK its effect on the Fermi level is uncertain. In TASK a band edge isn't well defined. In r²SCAN and LAK it mixes so much with the band that its mass is rough.", "r²SCAN": -0.149, "LAK": -0.16}, {"member": "3.12% of the In sites (9.5×10²⁰ cm⁻³)", "note": "It takes the site In 24d, beside 6 O. Another site or form lies close, and the other methods might prefer it. In HSE06 and TASK it has a moment. In HSE06, r²SCAN, TASK and LAK its carriers are neither clearly free nor clearly bound. In HSE06, TASK and LAK a band edge isn't well defined.", "r²SCAN": -0.289}, {"member": "6.25% of the In sites (1.9×10²¹ cm⁻³)", "note": "It takes the site In 24d, beside 6 O. Another site or form lies close, and the other methods might prefer it. In HSE06, TASK and LAK it has a moment. In HSE06, r²SCAN, TASK and LAK its carriers are neither clearly free nor clearly bound. In HSE06, r²SCAN, TASK and LAK a band edge isn't well defined."}]}, {"quantity": "the lattice's mean linear strain over the dopants' density, in Å³", "methods_and_checks": ["r²SCAN in VASP 6.6.1 (our patched build): the stress of an ordered supercell, relaxed at the undoped lattice, over the host's stiffness. Against measured lattices, for 17 dopants in Si, Ge, diamond, GaAs, GaSb and two oxides, the median error in the strain over the dopants' density was 0.25 Å³, or 9%, with every sign right, which passed our check. In those oxides, Nb's in SrTiO₃ was 1% too large, and Sn's in In₂O₃ 37% too small. It has no layered host."], "members": [{"member": "1.56% of the In sites (4.8×10²⁰ cm⁻³)", "note": "It takes the site In 24d, beside 6 O. Another site or form lies close, and the other methods might prefer it. In TASK its carriers are neither clearly free nor clearly bound. In r²SCAN and LAK its effect on the Fermi level is uncertain. In TASK a band edge isn't well defined. In r²SCAN and LAK it mixes so much with the band that its mass is rough.", "r²SCAN": 2.73}, {"member": "3.12% of the In sites (9.5×10²⁰ cm⁻³)", "note": "It takes the site In 24d, beside 6 O. Another site or form lies close, and the other methods might prefer it. In HSE06 and TASK it has a moment. In HSE06, r²SCAN, TASK and LAK its carriers are neither clearly free nor clearly bound. In HSE06, TASK and LAK a band edge isn't well defined.", "r²SCAN": 2.69}, {"member": "6.25% of the In sites (1.9×10²¹ cm⁻³)", "note": "It takes the site In 24d, beside 6 O. Another site or form lies close, and the other methods might prefer it. In HSE06, TASK and LAK it has a moment. In HSE06, r²SCAN, TASK and LAK its carriers are neither clearly free nor clearly bound. In HSE06, r²SCAN, TASK and LAK a band edge isn't well defined.", "r²SCAN": 2.67}]}]}